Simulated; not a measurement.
{"formula": "K2PdSe10", "space_group": "Pbam", "property": "the gap in a hybrid made for molecules, with unscreened exchange at long range", "method": {"name": "a long-range corrected hybrid, starting from the crystal as relaxed in r²SCAN+rVV10", "program": "dft", "settings": {"hybrid": "CAM-B3LYP"}, "run_in": "CAM-B3LYP", "as_run": ["The DFT code calculated the crystal as relaxed in r²SCAN+rVV10, with no atom moved, in CAM-B3LYP, which has 19% exact exchange at short range and 65% at long range, with parameters fitted to molecules."], "in_general": "CAM-B3LYP (Yanai et al., 2004) and LC-ωPBE (Vydrov and Scuseria, 2006) lack a crystal's screening. Spin–orbit coupling and zero-point motion are left out. Allowing for those, in our tests CAM-B3LYP's gaps were 1 to 3 eV too wide in semiconductors and main-group oxides, and LC-ωPBE's 4 to 5, reaching 5 and 7 with partly filled d shells. CAM-B3LYP was within about 1 eV in alkali halides and alkaline-earth fluorides. The DFT code gives the levels and the moments. Our own scripts find the band edges, taking levels between the k-mesh's points from a like hybrid of shorter range."}, "notes": ["The DFT code calculated the crystal as relaxed in r²SCAN+rVV10, with no atom moved, in CAM-B3LYP, which has 19% exact exchange at short range and 65% at long range, with parameters fitted to molecules."], "structure": {"cell": {"a": 8.32, "b": 16.477, "c": 10.994}, "sites": [["K", "4g", 0.2234, 0.1222, 0], ["K", "4h", 0.2428, 0.387, 0.5], ["Pd", "4e", 0, 0, 0.2513], ["Se", "4g", 0.1443, 0.409, 0], ["Se", "4h", 0.1758, 0.1779, 0.5], ["Se", "8i", 0.0337, 0.8535, 0.2315], ["Se", "8i", 0.1539, 0.6516, 0.3318], ["Se", "8i", 0.2011, 0.3238, 0.1673], ["Se", "8i", 0.2085, 0.5167, 0.2701]], "relaxed_in": "r²SCAN+rVV10", "starting_structure": "a measured one from the Crystallography Open Database"}, "values": {"band_gap_by_CAM-B3LYP_in_eV": 4.27}, "notes_on_the_results": {"notes": ["Band gap (CAM-B3LYP): 4.27 eV, direct, at Γ. r²SCAN+rVV10's own gap is 1.00 eV, and direct."]}, "run_times": {"this_calculation": ["CAM-B3LYP single point (52 atoms, 4 k-points): 7.0 min on 32 vCPUs (AMD EPYC).", "The DFT code, double-range-separated hybrid single point with band energies (52 atoms, 4 k-points, bands at 2 k-points): 56 min on 32 vCPUs (AMD EPYC).", "Together these used 34 vCPU-hours."]}}